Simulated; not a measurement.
{"formula": "CsNaNpF6", "space_group": "P-31c", "property": "Mössbauer parameters", "of": {"nucleus": "237Np"}, "method": {"name": "r²SCAN", "program": "dft", "known_error": "In our tests its isomer shifts missed 6 measured ones by 6 mm/s on average, of a range of 92."}, "notes": ["The parameters are for atoms at rest. They are calculated with harder PAW data than usual. Velocities are for the γ ray of 59.54 keV. They are calculated without the U, on the structure and in the magnetic order that r²SCAN+U gave. The coupling is eQVzz, for the ground level's tabulated quadrupole moment Q of +3886 mb (Stone, IAEA, INDC(NDS)-0833, 2021).", "The isomer shift is against NpAl₂, from the density at the nucleus by a straight line that is fitted to the measured shifts of 6 sites. So few sites, of which only one is in a metal, make the known error itself unsure. The one of Np(VI) was missed by 16 mm/s when it was left out of the fit. We haven't compared this nucleus's calculated couplings with measured ones.", "Spin–orbit coupling is left out, which can move the gradients at and beside Np. In our tests it moved some heavy elements' by next to nothing, and Bi's in Bi₂Se₃ by over half.", "The gradients are those of the magnetic state, whose order, uneven filling of the orbitals or slight distortion can give a site a gradient or an asymmetry that the structure's symmetry forbids.", "The remaining notes are on the crystal's structure and ground state.", "The ground state's moments on neptunium are the spins alone, without the orbital moments that spin–orbit coupling brings. The real moments on neptunium, and their order, may be quite different, or they may vanish.", "With spin–orbit coupling a gap in r²SCAN+U is usually too narrow, so it needn't be nearer the real one than the gap without.", "r²SCAN+U can choose the wrong magnetic order, or give one to a crystal that really has none."], "caution": "The crystal's structure or ground state is in some doubt; see the notes after the results.", "structure": {"cell": {"a": 6.064, "c": 12.644}, "sites": [["Cs", "2b", 0, 0, 0], ["Na", "2c", "1/3", "2/3", 0.25], ["Np", "2d", "2/3", "1/3", 0.25], ["F", "12i", 0.0169, 0.3877, 0.6555]], "relaxed_in": "r²SCAN+U (U = 1 eV on Np)", "starting_structure": "a calculated one from the Alexandria database"}, "values": {"sites": {"Np": {"isomer_shift_mm_per_s": -7, "quadrupole_coupling_mm_per_s": null}}}, "ground_state": {"method": "r²SCAN+U", "program": "dft", "energy_above_hull_meV_per_atom": 47, "magnetic_order": "ferromagnetic", "kind_of_order_is_decided_in_this_method": false}, "notes_on_the_results": {"notes": ["At Np the calculation gives a quadrupole coupling eQVzz of +29.92 mm/s, from Vzz = +15.3 along c and η = 0, with Vzz in 10²¹ V/m².", "No quadrupole coupling is given as a value, since the f shell may be partly filled, and this calculation can't be relied on for which of its orbitals are filled.", "No hyperfine field is given, since at Np it usually comes mostly from the 5f electrons' orbital moment, which needs spin–orbit coupling.", "The remaining notes are on the crystal's structure and ground state.", "The magnetic order is undecided, since the lowest states are too close to rank with confidence.", "The electrons with a U may settle in several states, and this is the lowest that a search found in this cell."]}, "run_times": {"this_property": ["r²SCAN single point (18 atoms, 32 k-points, spin-polarised): 48 s on 4 vCPUs (Intel Xeon).", "r²SCAN single point (18 atoms, 108 k-points, spin-polarised): 11 s on 16 vCPUs (AMD EPYC).", "r²SCAN single point with electric field gradients (18 atoms, 108 k-points, spin-polarised, 800 eV cutoff): 1.7 min on 16 vCPUs (Intel Xeon).", "Together these used 34 vCPU-minutes."]}}